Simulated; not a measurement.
{"formula": "BiSbSe3", "space_group": "Pnma", "property": "refractive index and optical absorption", "method": {"name": "r²SCAN with spin–orbit coupling, by independent particles, with the shift that would give HSE06's gap without the coupling, and without excitons, local fields or phonons", "program": "dft", "known_error": "In our tests it missed 15 measured gaps of compounds of Tl, Pb or Bi by 0.4 eV on average, mostly too low, and eight refractive indices were 4% too high."}, "notes": ["Each transition is smeared by 0.1 eV, which limits how well an onset is placed.", "The remaining notes are on the crystal's structure and ground state.", "The ground state's band edges weren't searched for again with spin–orbit coupling, so its gap with that may be too wide. The ground state's two gaps alone don't show whether spin–orbit coupling has inverted the bands.", "Without spin–orbit coupling, the gap in r²SCAN+rVV10 of a compound of Pb, Bi or Po can be far wider than the real one, as it is in PbTe and Bi₂Te₃.", "With spin–orbit coupling a gap in r²SCAN+rVV10 is usually too narrow, unless the bands are inverted, so it needn't be nearer the real one than the gap without."], "values": {"refractive_index_at_long_wavelengths": 3.99, "electronic_permittivity": 15.9, "refractive_index_at_589_nm": 4.77, "refractive_index_at_589_nm_by_polarisation": {"along a": 4.88, "along b": 4.98, "along c": 4.44}, "birefringence_at_long_wavelengths": 0.398, "birefringence_at_589_nm": 0.546, "abbe_number": null, "onset_of_direct_absorption_at_1_per_μm_eV": 1.05, "onset_above_band_gap_eV": 0.11, "onset_of_direct_absorption_at_10_per_μm_eV": 1.42, "direct_absorption_at_589_nm_per_μm": 36, "efficiency_of_an_ideal_solar_cell_0.5_μm_thick_by_direct_absorption_percent": 27.8}, "structure": {"cell": {"a": 10.868, "b": 4.076, "c": 13.413}, "sites": [["Bi", "4c", 0.163, 0.25, 0.0378], ["Sb", "4c", 0.0363, 0.25, 0.6367], ["Se", "4c", 0.1457, 0.25, 0.4605], ["Se", "4c", 0.3183, 0.25, 0.2102], ["Se", "4c", 0.4741, 0.25, 0.6293]], "relaxed_in": "r²SCAN+rVV10", "starting_structure": "a calculated one from the Alexandria database"}, "ground_state": {"method": "r²SCAN+rVV10", "program": "dft", "energy_above_hull_meV_per_atom": 13, "magnetic_order": "none"}, "notes_on_the_results": {"notes": ["Every transition is moved up by 0.24 eV, which without the coupling would make the least direct gap 1.43 eV, as in HSE06. The coupling narrows r²SCAN's least direct gap by 0.45 eV, to 0.73 eV, which the shift makes 0.98 eV. It narrows r²SCAN's band gap by 0.45 eV, and the same change turns the 1.39 eV in HSE06 into 0.94 eV.", "The polarisations' onsets lie close together: their spread, from where one reaches 1 per μm to where all do, is 0.03 eV.", "Up to 8 eV, the mean ε₂, smoothed, has a peak of 23 at 3.0 eV.", "Light of 589 nm lies above the direct gap, so the index there is the real part of a complex one, which we haven't tested and which can change fast with the wavelength. The mean index doesn't rise from 656 nm to 486, where it is 4.84 and 4.40, so it has no Abbe number.", "Sunlight (AM1.5G) offers 51.6 mA/cm² above the band gap of 0.94 eV, of which a film 500 nm thick on a mirror, with no reflection at its front, absorbs 46.7. With only the radiative loss of a perfect absorber with that gap, a film's efficiency would be 27.8%.", "Without the coupling, by the same functional and shift, absorption would reach 1 per μm at 1.56 eV, which is 0.17 eV above its band gap of 1.39 eV; the spread between polarisations would be 0.18 eV; at 589 nm the absorption would be 19 per μm and the index 5.04; a film's efficiency would be 28.2%.", "The remaining notes are on the crystal's structure and ground state.", "Another structure of this formula, one from the Materials Project in space group Pnma too but with its atoms arranged differently, lies 8 meV per atom below the crystal."]}, "run_times": {"this_property": ["r²SCAN single point, 2 runs (20 atoms): 22 s (20 k-points) and 34 s (72 k-points) on 4 vCPUs (AMD EPYC).", "r²SCAN single point with band energies, 4 runs (20 atoms, 20 k-points): from 10 s (bands at 15 k-points) to 16 s (bands at 26 k-points) on 16 vCPUs (AMD EPYC), summing to 54 s.", "HSE06 single point with band energies (20 atoms, 32 k-points, bands at 5 k-points): 67 s on 32 vCPUs (AMD EPYC).", "r²SCAN+SOC single point with band energies (20 atoms, 20 k-points, with a search for the band edges over many further k-points): 50 s on 16 vCPUs (AMD EPYC).", "r²SCAN+SOC single point with independent-particle optics (20 atoms, 72 k-points, 576-point k-mesh for the optics, 208 empty bands): 85 min on 32 vCPUs (AMD EPYC).", "r²SCAN single point with independent-particle optics (20 atoms, 72 k-points, 576-point k-mesh for the optics, 104 empty bands): 6.4 min on 16 vCPUs (AMD EPYC).", "r²SCAN single point with independent-particle optics (20 atoms, 32 k-points, 104 empty bands): 23 min on 4 vCPUs (AMD EPYC).", "Together these used 49 vCPU-hours."]}}